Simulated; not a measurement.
{"formula": "Ba2NiZrS5", "space_group": "Cmc2_1", "property": "effective masses", "method": {"name": "r²SCAN+rVV10 without spin–orbit coupling or phonons, as the bare bands' conductivity masses, averaged over each edge's carriers at 300 K", "program": "The DFT code and BoltzTraP2 26.3.1", "known_error": "We have no test on magnets, whose masses depend strongly on the functional."}, "notes": ["A carrier's mass is the harmonic mean over directions.", "The distance to the next band is the least at one k-point, among the states within 0.1 eV of the edge.", "The moments are held in their order, which a real crystal may have lost at 300 K. Another order, even of nearly the same energy, can halve or double a heavy mass.", "The remaining notes are on the crystal's structure and ground state.", "r²SCAN's large moments can open a gap in a chalcogenide or pnictide of Fe, Co or Ni that is really a metal, as FeSe is, though a real gap may also be over twice as wide.", "r²SCAN+rVV10 can choose the wrong magnetic order, or give one to a crystal that really has none."], "caution": "Some of these results are doubtful; see the notes after them.", "values": {"electron_mass_mₑ": 0.64, "electron_masses_by_direction_mₑ": {"along a": 0.29, "along c": 1.1, "along b": 3.2}, "electron_density_of_states_mass_mₑ": 0.87, "effective_density_of_conduction_states_at_300_K_per_cm3": 2e+19, "distance_to_the_next_conduction_band_of_its_spin_eV": 0.12, "hole_mass_mₑ": 0.77, "hole_masses_by_direction_mₑ": {"along a": 0.34, "along c": 1.9, "along b": 2.3}, "hole_density_of_states_mass_mₑ": 1.0, "effective_density_of_valence_states_at_300_K_per_cm3": 2.6e+19, "distance_to_the_next_valence_band_of_its_spin_eV": 0.07}, "structure": {"cell": {"a": 4.028, "b": 17.356, "c": 12.574}, "sites": [["Ba", "4a", 0, 0.1223, 0], ["Ba", "4a", 0, 0.1184, 0.364], ["Ni", "4a", 0, 0.4375, 0.1098], ["Zr", "4a", 0, 0.1964, 0.6922], ["S", "4a", 0, 0.0466, 0.6879], ["S", "4a", 0, 0.3019, 0.3254], ["S", "4a", 0, 0.3101, 0.053], ["S", "4a", 0, 0.3392, 0.6825], ["S", "4a", 0, 0.4972, 0.9505]], "relaxed_in": "r²SCAN+rVV10", "starting_structure": "a calculated one from the Alexandria database"}, "ground_state": {"method": "r²SCAN+rVV10", "program": "dft", "energy_above_hull_meV_per_atom": 55, "magnetic_order": "antiferromagnetic"}, "notes_on_the_results": {"notes": ["The gap of these bands, 0.33 eV, is well under HSE06's, 1.23, but HSE06 can overstate the gaps of such compounds, so either may be the nearer.", "The real crystal may be a metal, without these band edges.", "The magnetic cell is twice as large as the crystal's primitive cell. That folds the bands, so the next band can be the same one, brought from another wavevector."]}, "run_times": {"this_property": ["r²SCAN+rVV10 single point with band energies, 8 runs (36 atoms, 48 k-points, spin-polarised): from 94 s (bands at 24 k-points) to 6.6 min (bands at 160 k-points) on 16 vCPUs (AMD EPYC), summing to 36 min.", "BoltzTraP2, band interpolation and Boltzmann transport (36 atoms, 14 bands, 476 irreducible k-points): 13 s on 4 vCPUs (AMD EPYC).", "Together these used 9.5 vCPU-hours."]}}